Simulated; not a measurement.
{"formula": "V2WSe4S2", "space_group": "P3m1", "property": "effective masses", "method": {"name": "r²SCAN+rVV10 without spin–orbit coupling or phonons, as the bare bands' conductivity masses, averaged over each edge's carriers at 300 K", "program": "The DFT code and BoltzTraP2 26.3.1", "known_error": "We have no test on magnets, whose masses depend strongly on the functional."}, "notes": ["A carrier's mass is the harmonic mean over directions.", "The distance to the next band is the least at one k-point, among the states within 0.1 eV of the edge.", "A density-of-states mass is that of one band with both spins which would hold as many carriers.", "The moments are held in their order, which a real crystal may have lost at 300 K. Another order, even of nearly the same energy, can halve or double a heavy mass.", "Values are capped at 50 mₑ. A heavier mass is only rough, and the interpolation's noise can make it far too light.", "Coordinates of k are in the reciprocal axes of the conventional cell.", "The remaining notes are on the crystal's structure and ground state.", "r²SCAN+rVV10 can choose the wrong magnetic order, or give one to a crystal that really has none."], "caution": "Some of these results are doubtful; see the notes after them.", "structure": {"cell": {"a": 3.265, "c": 19.705}, "sites": [["V", "1a", 0, 0, 0], ["V", "1b", "1/3", "2/3", 0.3293], ["W", "1a", 0, 0, 0.6506], ["Se", "1a", 0, 0, 0.2481], ["Se", "1a", 0, 0, 0.4105], ["Se", "1b", "1/3", "2/3", 0.0812], ["Se", "1b", "1/3", "2/3", 0.9188], ["S", "1b", "1/3", "2/3", 0.5729], ["S", "1b", "1/3", "2/3", 0.7283]], "relaxed_in": "r²SCAN+rVV10", "starting_structure": "a calculated one from the Alexandria database"}, "values": {"electron_mass_mₑ": 0.97, "electron_masses_by_direction_mₑ": {"in the ab plane": 0.64, "along c": "over 50"}, "electron_density_of_states_mass_mₑ": 4.6, "effective_density_of_conduction_states_at_300_K_per_cm3": 2.5e+20, "conduction_bottom_at": "near k = (0.43, 0, 0)", "distance_to_the_next_conduction_band_of_its_spin_eV": 0.51, "distance_to_the_conduction_bottom_of_the_other_spin_eV": 0.01, "hole_mass_mₑ": 1.4, "hole_masses_by_direction_mₑ": {"in the ab plane": 0.94, "along c": 14}, "hole_density_of_states_mass_mₑ": 0.95, "effective_density_of_valence_states_at_300_K_per_cm3": 2.3e+19, "valence_top_at": "Γ", "distance_to_the_next_valence_band_of_its_spin_eV": 0.27, "distance_to_the_valence_top_of_the_other_spin_eV": 0.05}, "ground_state": {"method": "r²SCAN+rVV10", "program": "dft", "energy_above_hull_meV_per_atom": 29, "magnetic_order": "ferrimagnetic", "kind_of_order_is_decided_in_this_method": false}, "notes_on_the_results": {"notes": ["Electrons, whose edge lies at a point near k = (0.43, 0, 0): 0.64 mₑ in the ab plane and 6700 along c, with a harmonic mean of 0.97. Their density-of-states mass, that of one band with both spins which would hold as many carriers as all their valleys do, is 4.60 mₑ. At the edge's own wavevector, the next band of its spin lies 0.71 eV higher. Among the states within 0.1 eV of the edge, that vertical distance falls to about 0.51 eV. The other spin's edge lies about 0.01 eV higher.", "HSE06 puts the conduction bottom at H, so the electrons' masses may differ from these.", "HSE06 puts the valence top at A, so the holes' masses may differ from these.", "The gap of these bands, 0.18 eV, is well under HSE06's, 0.74, but HSE06 can overstate the gaps of such compounds, so either may be the nearer.", "The real crystal may be a metal, without these band edges.", "The remaining notes are on the crystal's structure and ground state.", "The magnetic order is undecided, since the lowest states are too close to rank with confidence. Its opposed V moments are equal, as in an antiferromagnet, and it counts as ferrimagnetic only because no symmetry relates their sites.", "Calculated moments can open a gap as narrow as this crystal's in one that is really a metal, as r²SCAN's do in TaSe₂, though a real gap may also be wider."]}, "run_times": {"this_property": ["r²SCAN+rVV10 single point with band energies, 7 runs (9 atoms, 288 k-points, spin-polarised): from 12 s (bands at 1 k-point) to 43 s (bands at 320 k-points) on 16 vCPUs (AMD EPYC), summing to 3.2 min.", "BoltzTraP2, band interpolation and Boltzmann transport (9 atoms, 6 bands, 726 irreducible k-points): 41 s on 4 vCPUs (Intel Xeon).", "Together these used 54 vCPU-minutes."]}}